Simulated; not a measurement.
{"formula": "BiSb2Te4", "space_group": "R-3m", "property": "optical response and colour of a metal", "method": {"name": "r²SCAN+rVV10", "program": "dft", "known_error": "In our tests on 21 metals, its reflectance near 633 nm missed the measured one by 4 percentage points in the median, but by 19 to 28 in copper, TiN and AuAl₂, and in an earlier test by 38 in VN."}, "notes": ["The spectrum is that of independent particles, without local fields or spin–orbit coupling. The free electrons' damping isn't calculated, but taken as 0.1 eV. The transitions between bands are smeared by 0.1 eV, and their lifetimes, which would smooth peaks and dips, are left out.", "A reflectance is a flat surface's at normal incidence, and the colour is that of its mirror reflection in daylight. They and ε are means over polarisations. The film is free-standing and has that mean ε, and the sunlight is AM1.5G. The sphere is far smaller than the wavelength, and a value for a range is a mean over photon energy.", "Local fields would change ε most for light polarised perpendicular to its layers.", "The lowest plasmon is taken as the first energy at which ε₁ rises through zero with an ε₂ under 2, or under 5 if that zero is sharp. The strongest peak of energy loss can lie far higher. Over 8 eV ε₁ often grazes zero, so the plasmon can be many eV wide, and another zero could have counted. Its energy hasn't been tested against measurement."], "values": {"unscreened_plasma_energy_of_free_electrons_eV": 4.47, "least_unscreened_plasma_energy_over_polarisations_eV": 3.28, "polarisation_of_plasmon_and_onset": "across c", "lowest_plasmon_eV": 15.41, "interband_onset_eV": null, "reflectance_percent": {"450 nm": 79, "550 nm": 77, "633 nm": 76, "650 nm": 76}, "permittivity_at_633_nm": {"ε1": -25, "ε2": 42}, "interband_ε2": {"0.5 eV": 79, "0.75 eV": 24, "1 eV": 13, "1.25 eV": 35, "1.5 eV": 63, "2 eV": 39, "3 eV": 9.4, "5 eV": 2.1}, "plasmonic_quality_−ε1/ε2_at_633_nm": 0.58, "colour_CIELAB": {"L*": 90, "a*": -1, "b*": -2, "C*": 2}, "sunlight_absorbed_by_an_opaque_piece_percent": 29, "daylight_through_a_10_nm_film_percent": 10, "width_of_hyperbolic_range_eV": 0.03, "absorption_of_a_small_sphere_in_water_um2_per_um3": {"400 to 700 nm": 7.2, "700 to 1350 nm": 2.4}, "mean_interband_ε2_from_800_to_2500_nm": 36}, "structure": {"cell": {"a": 4.507, "c": 39.151}, "sites": [["Bi", "3a", 0, 0, 0], ["Sb", "6c", 0, 0, 0.4283], ["Te", "6c", 0, 0, 0.134], ["Te", "6c", 0, 0, 0.2875]], "relaxed_in": "r²SCAN+rVV10", "starting_structure": "a calculated one from the Alexandria database"}, "ground_state": {"method": "r²SCAN+rVV10", "program": "dft", "energy_above_hull_meV_per_atom": 78, "magnetic_order": "none"}, "notes_on_the_results": {"notes": ["The DFT code found the electrons' ground state again for the spectrum, with its own PAW datasets, at the structure that an earlier build had relaxed. The spectrum's ε₁ includes, at each photon energy, the part from the empty bands above those that are summed, and from the atoms' cores where their datasets allow that.", "The free electrons' plasma energy is 4.47 eV (5.0 across c and 3.3 along c). The plasmon is given for light polarised across c, where the crystal conducts best. That polarisation's ε₁ first rises through zero at 0.98 eV, but with an ε₂ of 18 that is too damped to count as a plasmon. The lowest zero that is sharp, or has little loss, is the plasmon at 15.41 eV. By axis, the lowest plasmons are: none under 8 eV (a zero at 0.98 eV is too damped) across c and 5.60 eV (a zero at 0.77 eV is too damped) along c.", "Up to 8 eV, the mean ε₂ of the transitions between bands has local peaks of 70 at 1.6 eV and 6.3 at 7.4 eV. For light polarised across c, the ε₂ of the transitions between bands is already over 1 at 0.3 eV, the lowest energy that is looked at, so no onset is given. A clear window, in which it stays under 1 just above the plasmon, is looked for only where the plasmon lies under 5 eV.", "Between 0.5 and 5 eV, a small sphere of it in water absorbs with its most prominent peak at 4.65 eV, where its cross-section for each volume is 236 μm² per μm³ and ε is −3.2 + 1.7i for the polarisation that absorbs most. The sphere's plasmon needs ε₁ near −3.5 and a small ε₂.", "From 5.61 eV to 6.14 eV, ε₁ is negative for one polarisation and positive for another, and that is the widest of several such stretches. But to count as hyperbolic it has to be larger in size than ε₂ in both, and no such range is 0.05 eV wide. Within that stretch it comes nearest at 5.78 eV, where ε is −0.41 + 2.6i across c and 0.36 + 2.2i along c.", "ε₁ only grazes zero at the plasmon of 15.41 eV, so a small change in ε₁ would remove that crossing. At energies just above the plasmon it stays under 0.03, and it turns negative again at 15.70 eV. Its widest positive stretch after that is from 16.58 eV to the spectrum's end, at 18.97 eV."]}, "run_times": {"this_property": ["r²SCAN+rVV10 single point with independent-particle optics (7 atoms, 338 k-points, 64 empty bands, k·p interpolation between 169 of the k-points): 68 s on 16 vCPUs (Intel Xeon)."]}}